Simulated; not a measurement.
{"formula": "B13N2", "space_group": "C2/m", "property": "magnetic ground state among collinear orders", "method": {"name": "r²SCAN", "program": "dft", "known_error": "On metals with no moment on V to Ni or in an f shell in our tests, it told rightly whether a magnet has a net moment or is an antiferromagnet in 4 of 7, gave moments to 7 of 18 that have no magnetic order, and made weak magnets' moments several times too large. Its competing phases and elements may have used one too. Put on one zero, their energies agreed within 0.13 meV per atom in nine of ten, but about one magnetic run in fifty ended in another state."}, "notes": ["The moments are spins alone, and a site's is that within a sphere whose radius is about 0.4 of its atom's shortest bond.", "A label such as B3 counts that element's sites, in the structure's order.", "r²SCAN can give a metal moments that are too large, or that the real one lacks, and can choose the wrong order."], "caution": "Some of these results are doubtful; see the notes after them.", "structure": {"cell": {"a": 8.856, "b": 5.451, "c": 9.544, "beta": 112.26}, "sites": [["B", "4i", 0.033, 0, 0.3386], ["B", "4i", 0.1696, 0, 0.6678], ["B", "4i", 0.2585, 0, 0.3019], ["B", "4i", 0.3317, 0, 0.8357], ["B", "4i", 0.4622, 0, 0.1577], ["B", "8j", 0.0363, 0.2607, 0.6], ["B", "8j", 0.0408, 0.2388, 0.0997], ["B", "8j", 0.1683, 0.3338, 0.0017], ["B", "8j", 0.1699, 0.1677, 0.5054], ["N", "4i", 0.0859, 0, 0.1988], ["N", "4i", 0.4229, 0, 0.3025]], "relaxed_in": "r²SCAN", "starting_structure": "a calculated one from the Materials Project"}, "values": {"magnetic_order": "antiferromagnetic", "kind_of_order_is_decided_in_this_method": false, "net_moment_μB_per_formula_unit": 0.0, "site_moments_μB": {"B3": [0.18, -0.18]}, "list_of_orders_from_another_structure_or_filling": [{"order": "parallel spins", "energy_meV_per_magnetic_atom": 0}, {"order": "the ground state's order (spins opposed in 1/6 of the B–B pairs at 5.21 Å)", "energy_meV_per_magnetic_atom": 17.1}, {"order": "spins opposed in 2/3 of the B–B pairs at 5.21 Å", "energy_meV_per_magnetic_atom": 17.9}, {"order": "spins opposed in 1/3 of the B–B pairs at 5.21 Å", "energy_meV_per_magnetic_atom": 24}, {"order": "spins opposed in all of the B–B pairs at 5.21 Å", "energy_meV_per_magnetic_atom": 70}]}, "ground_state": {"method": "r²SCAN", "program": "dft", "energy_above_hull_meV_per_atom": 103}, "notes_on_the_results": {"notes": ["By their coarse meshes of k-points, the list's energies can be several meV off.", "The runs in the list of orders had another structure, spin state or filling of the orbitals than the ground state, so their energies don't measure the coupling of its spins.", "The crystal's relaxation began in space group R-3m with 15 atoms in the primitive cell, and didn't keep that symmetry.", "The magnetic order is undecided, since the lowest states are too close to rank with confidence. One of them has a net moment of 1.0 μB per formula unit, and the values are for another. Spins are parallel out to 5.45 Å, and opposed in all of the B3–B3 pairs at 5.85 Å and in all at 6.32 Å. The spins form (001) layers 3.5 to 5.3 Å apart, two up and two down.", "This is the lowest state found from six collinear starts. The list's distances and energies, per magnetic atom, are from rougher runs with fewer k-points, on the structure to which parallel spins first relaxed. With the two compared states relaxed and with the full k-points, this state lies 0.5 meV per magnetic atom below parallel spins. The list leaves out the state without moments, which lies at +119. The atoms that count as magnetic here are 8% of the B.", "This order ends lower than in the list, after a relaxation that strains the crystal by up to 1.4% and shifts atoms by up to 0.47 Å.", "Parallel spins gain 570 meV per magnetic atom by a distortion that changes the crystal's symmetry, to which an opposed order led, and the comparison allows for that.", "The ground state's Fermi level lies about 1.6 eV above a gap of about 1.3 eV, with 4 electrons between them for every 60 atoms."]}}